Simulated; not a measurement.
{"property": "capture of carriers at a defect's level", "host": "Hf₀.₅Zr₀.₅O₂ in hafnia's polar orthorhombic form, with Hf and Zr in alternate (001) planes", "formula": "HfZrO4", "space_group": "Pc", "defect": "Si on a site of Hf next to W on a site of Hf", "symbol": "Si_Hf–W_Hf", "level": "(0/-1)", "series": ["Capture at the levels of Si_Hf–W_Hf in Hf₀.₅Zr₀.₅O₂ in hafnia's polar orthorhombic form, with Hf and Zr in alternate (001) planes", "Capture at the (0/-1) level of Si_Hf in Hf₀.₅Zr₀.₅O₂ in hafnia's polar orthorhombic form, with Hf and Zr in alternate (001) planes, alone and with a neighbouring defect", "Capture at the (0/-1) level of W_Hf in Hf₀.₅Zr₀.₅O₂ in hafnia's polar orthorhombic form, with Hf and Zr in alternate (001) planes, alone and with a neighbouring defect"], "method": "Every value is calculated by DFT, and not measured, in our plane-wave PAW DFT code. Each is under its method's name: the screened hybrid HSE06; DD-r²SCAN, which is r²SCAN with a share of 1/ε∞ = 0.205 of unscreened exact exchange; the middle-range hybrid HISS; or plain r²SCAN, whose gap is too narrow. The cell has 144 sites, on r²SCAN's lattice, with one mean-value k-point and smooth cutoffs centred on 510 eV (HSE06 and HISS) and 540 eV (DD-r²SCAN and r²SCAN). Each charge's start came from a search of many sites, shapes and spins in r²SCAN and HSE06, on an earlier build. HSE06 relaxed those starts. To find two states that a downhill path joins, one charge's structure is then given the other charge and relaxed. Each method relaxed both states at those spins, and followed each along the line through the minima, with closed shells kept unpolarised. Lower electronic states were searched for at both minima's structures, and not at the other points. The points take a looser SCF tolerance than the default, which moved a test's energy by under 0.2 meV. Where the carrier leaves its orbital on the defect, the difference of the two curves is extended as a straight line. Levels have Kumagai and Oba's correction (Phys. Rev. B 89, 195205), and count from that method's own band edges. The ions beyond the cell are added, as a second vibration that a point charge displaces, to the relaxation energies, Huang–Rhys factors, light, barriers and cross-sections. Cross-sections follow Alkauskas, Yan and Van de Walle (Phys. Rev. B 90, 075202), on each method's anharmonic curves. All take HSE06's electron–phonon coupling with the bands within 26 meV of the edge, uncorrected for the cell's charge, and a point charge's Sommerfeld factor at HSE06's harmonic mean mass. That analysis is by our own code. There is no spin–orbit coupling, dispersion term, vibrational entropy or narrowing of the gap by vibrations.", "lab_check": {"result": "This kind missed most of the marks that were set before it was compared with measurements. Only its levels passed. The figures are HSE06's, mostly for Si, Ge and GaN, and no gate oxide or silicon nitride was checked.", "levels": "Passed in HSE06 and DD-r²SCAN, and missed in the other two. 55 of 57 were found, and missed by 0.13 eV on average (10% of the gap), and by up to 0.67. DD-r²SCAN's missed by 0.13, HISS's by 0.18 and r²SCAN's by 0.28. Differences within a host missed by 0.14 eV, which is 90% of their mean size, though those over 0.2 eV had the right sign in 93% of pairs. The only three in oxides (Ga₂O₃ and ZnO) were all about 0.4 eV too shallow (34 to 71% of their depth). HSE06's gaps of GaN and AlN are 8% too narrow, and the other hybrids' 5 to 16% too wide. Oxides' gaps may be further off.", "relaxation_energies": "Missed. 20 were too large by 0.17 eV on average (53% of the measured mean), as an offset and not a factor, and the other hybrids' were larger still. In GaN about 0.07 eV of that comes from how the measured ones are defined. Changes within a host were good to 28%, and those over 0.1 eV had the right sign in 96% of pairs. Ten phonon energies were 37% too low, largely as they leave out the ions beyond the cell.", "light": "Missed. All 16 energies were too low, by 0.45 eV on average (17%; DD-r²SCAN's missed by 12% and HISS's by 11%) and by up to 1.3 in ZnO, though changes over 0.2 eV within a host all had the right sign. Ten widths in GaN were within 11% on average, but their order was unreliable.", "cross_sections": "Missed badly. 30 of 44 got a value. The 16 that release under three times their relaxation energy were off by a median factor of 10, and by up to 10⁵. The other 14 were off by a median factor of about 6,000, and by up to 10¹⁰ or more, nearly all too low, as were all 7 at attractive centres.", "barriers": "Missed. The cross-sections' own had a value for only 11, which missed by 0.02 eV on average, or as much as their size. Of the 16 classical barriers on the curves, 8 were under 0.1 eV, and the rest were 0.12 to 2.3 eV. So a high barrier or a small cross-section here doesn't show that the real capture is slow."}, "known_error": "A random sample, of 69 levels of 25 defects, was repeated in HSE06 in a cell about twice as large, at one k-point. In gaps over 2 eV the levels moved by 0.3% of the gap on average, the relaxation energies by 1.5% of their mean and the barriers by 5% of theirs. In narrower gaps those were 1.3%, 7% and 27%, the last mostly in a few cases. Cross-sections typically moved under twofold, but at worst by over 10⁵ (in Ge). By the later, fuller set of those repeats, about one in nine distances between the minima, and one in seven Huang–Rhys factors, moved by 10% or more. Searching 26 crossings in all coordinates changed their barriers by about 20% of their mean, and lowered 5 by over 0.1 eV. In a small cell, VASP's HSE06 repeated 172 sums of the two relaxation energies to 0.3% of their mean in the wider gaps, and to 0.5% in the narrower. In one more it ended in another electronic state, and was 55% higher. A barrier that rests on an extended curve is rough. Searching 61 defects again, with three times the random moves, found a lower state at 7 of their 183 stable charges (4%).", "definitions": "Q is the mass-weighted distance along the straight line from the higher charge's minimum (x = 0) to the lower's (x = 1). A charge's relaxation energy is its energy at the other's structure above its own minimum. Its phonon energy is from the cell's curvature along Q about that minimum, and its Huang–Rhys factor counts the phonons in its relaxation. A barrier on the curves is the least classical energy at which the two states meet, with the carrier at its band's edge. Tunnelling or a crossing off the line can make a real activation energy far lower, and a repulsive centre's field adds to it. Marcus's is (released − λ)²/4λ, for the mean relaxation energy λ, where the two are within twofold. A capture is inverted if it releases more than the final charge's relaxation energy. Light's energies are vertical ones, between the level and that band's edge. They're given where they lie in the gap and both charges keep the carrier on the defect, and don't show that it glows. A width is at half height, for a Gaussian. It takes one vibration along the line for all those in the cell, and so is narrower than they would give wherever soft and stiff ones both take part. A cross-section is for direct capture by many phonons alone, into one final structure, and is the coefficient over √(3kT/m), with the density-of-states mass. It leaves out capture through excited or hydrogen-like states, other vibrations, Auger capture and light, so a real one can be far larger. The carrier is taken to be in its band, though many oxides trap holes by themselves. A host's atom between the sites, with an empty site beside it, has sometimes just swung aside by about 1 Å, with its bonds whole. A small v is a vacancy.", "notes_with_values_in_HSE06_unless_they_name_another_method": ["In this host HSE06 traps a hole with no defect, about 0.35 eV from its band's edge. So a defect binds one only by as much as its level is deeper than that.", "Some of these results are doubtful; see the notes after them."], "band_gap_eV": {"HSE06": 5.62, "DD-r²SCAN": 6.33, "HISS": 6.49, "r²SCAN": 4.47}, "level_above_valence_band_eV": {"HSE06": 4.38, "DD-r²SCAN": 4.7, "HISS": 4.99, "r²SCAN": 3.63}, "distance_between_the_minima_u½Å": {"HSE06": 2.43, "DD-r²SCAN": 2.52, "HISS": 2.38, "r²SCAN": 2.58}, "longest_move_of_an_atom_Å": {"HSE06": 0.21, "DD-r²SCAN": 0.23, "HISS": 0.23, "r²SCAN": 0.23}, "part_of_each_relaxation_energy_from_ions_beyond_the_cell_eV": 0.29, "states": [{"charge": 0, "net_spin_μB": 2, "structure_in_HSE06": "One Si lies 0.65 Å from a 7-fold site of Hf, with 4 O at 1.64 to 1.68 Å. One W lies on a 7-fold site of Hf, with 6 O at 1.97 to 2.16 Å. Those two atoms are 3.84 Å apart.", "relaxation_energy_eV": {"HSE06": 1.08, "DD-r²SCAN": 1.13, "HISS": 1.17, "r²SCAN": 1.0}, "phonon_energy_meV": {"HSE06": 35, "DD-r²SCAN": 35, "HISS": 38, "r²SCAN": 32}, "Huang_Rhys_factor": {"HSE06": 26.0, "DD-r²SCAN": 28.0, "HISS": 27.0, "r²SCAN": 26.0}}, {"charge": -1, "net_spin_μB": 3, "structure_in_HSE06": "One Si lies 0.66 Å from a 7-fold site of Hf, with 4 O at 1.64 to 1.68 Å. One W lies 0.33 Å from a 7-fold site of Hf, with 6 O at 2.06 to 2.18 Å. Those two atoms are 3.91 Å apart.", "relaxation_energy_eV": {"HSE06": 1.07, "DD-r²SCAN": 1.12, "HISS": 1.17, "r²SCAN": 0.94}, "phonon_energy_meV": {"HSE06": 33, "DD-r²SCAN": 33, "HISS": 36, "r²SCAN": 29}, "Huang_Rhys_factor": {"HSE06": 27.0, "DD-r²SCAN": 29.0, "HISS": 28.0, "r²SCAN": 26.0}}], "electron_capture": {"reaction": "Si_Hf–W_Hf(0) + e⁻ → Si_Hf–W_Hf(-1)", "centre": "neutral", "energy_released_eV": {"HSE06": 1.24, "DD-r²SCAN": 1.63, "HISS": 1.5, "r²SCAN": 0.84}, "barrier_rests_on_an_extended_curve_in": "HSE06 and DD-r²SCAN", "barrier_on_the_curves_eV": {"HSE06": 0.01, "DD-r²SCAN": 0.06, "HISS": 0.03, "r²SCAN": 0.0}, "Marcus's_barrier_eV": {"HSE06": 0.01, "DD-r²SCAN": 0.06, "HISS": 0.02, "r²SCAN": 0.0}, "emitted_light_eV": {"HSE06": 0.17, "DD-r²SCAN": 0.5, "HISS": 0.33}, "absorbed_light_that_frees_the_carrier_eV": {"HSE06": 2.32, "DD-r²SCAN": 2.76, "HISS": 2.67, "r²SCAN": 1.83}, "direct_multiphonon_cross_section_at_300_K_cm²": {"HSE06": 6e-16, "DD-r²SCAN": 1.6e-16, "HISS": 3.5e-16, "r²SCAN": 7.6e-16}, "its_range_among_the_hybrids_in_decades": 0.6, "in_HSE06": {"coupling_eV_per_u½Å": 0.0064, "coupling_taken_at": "Si_Hf–W_Hf(-1)", "Sommerfeld_factor_at_300_K": 1.0, "coefficient_at_300_K_cm³_per_s": 5.2e-09, "cross_section_cm²": {"150 K": 8.6e-16, "450 K": 4.6e-16}, "its_activation_energy_near_300_K_eV": -0.02}}, "hole_capture": {"reaction": "Si_Hf–W_Hf(-1) + h⁺ → Si_Hf–W_Hf(0)", "centre": "attractive", "energy_released_eV": {"HSE06": 4.38, "DD-r²SCAN": 4.7, "HISS": 4.99, "r²SCAN": 3.63}, "barrier_rests_on_an_extended_curve_in": "HSE06, DD-r²SCAN, HISS and r²SCAN", "barrier_on_the_curves_eV": {"HSE06": "over 2.5", "DD-r²SCAN": "over 2.5", "HISS": "over 2.5", "r²SCAN": 2.2}, "Marcus's_barrier_eV": {"HSE06": "over 2.5", "DD-r²SCAN": "over 2.5", "HISS": "over 2.5", "r²SCAN": 1.83}, "emitted_light_eV": {"HSE06": 3.29, "DD-r²SCAN": 3.57, "HISS": 3.82, "r²SCAN": 2.63}, "its_width_at_0_K_eV": {"HSE06": 0.51, "DD-r²SCAN": 0.52, "HISS": 0.54, "r²SCAN": 0.48}, "absorbed_light_that_frees_the_carrier_eV": {"HSE06": 5.45, "DD-r²SCAN": 5.83, "HISS": 6.16}, "doubts_on_the_cross_section": "In HSE06 the capture releases over three times its relaxation energy, where one vibration gives far too little, and other routes usually take over. An attractive centre often captures much faster through its hydrogen-like states.", "direct_multiphonon_cross_section_at_300_K_cm²": {"HSE06": "under 1e-24", "DD-r²SCAN": "under 1e-24", "HISS": "under 1e-24", "r²SCAN": "under 1e-24"}, "in_HSE06": {"coupling_eV_per_u½Å": 0.0063, "coupling_taken_at": "Si_Hf–W_Hf(0)", "Sommerfeld_factor_at_300_K": 9.0}}, "agreement_between_methods": {"the_level_lies": {"in the gap's upper half": "HSE06, DD-r²SCAN, HISS and r²SCAN"}, "the_lower_barrier_on_the_curves_is": {"the electron's": "HSE06, DD-r²SCAN, HISS and r²SCAN"}, "the_electron's_capture_is": {"inverted": "HSE06, DD-r²SCAN and HISS", "not inverted": "r²SCAN"}, "the_hole's_capture_is": {"inverted": "HSE06, DD-r²SCAN, HISS and r²SCAN"}, "range_of_λ_among_the_hybrids_as_percent_of_its_mean": 8}, "atoms_in_HSE06": {"orbital_that_takes_the_carrier": "By Löwdin's projections at x = 0.5 and one k-point, which can make like atoms differ, it has 70% on W1 (mostly d), and 1% on the half of the atoms that is furthest from the defect.", "bonds_and_near_distances_that_change_most_Å_from_0_to_-1": ["O6–W1 1.970 → 2.124", "O7–W1 2.035 → 2.177", "O7–Hf1 2.446 → 2.312", "Zr1–O6 2.193 → 2.085", "O5–W1 1.967 → 2.064", "Hf2–O6 2.233 → 2.147"], "columns": "atom | place at x = 0, in Å from the defect's middle | move to x = 1, in Å | moments at x = 0 and 1, in μB | Bader charges likewise", "nearest_atoms": ["Si1 | -1.21 -1.48 -0.16 | 0.00 -0.01 0.00 | 0.00 0.01 | 3.27 3.27", "W1 | 1.21 1.48 0.16 | 0.09 -0.01 0.06 | 1.50 2.23 | 2.49 2.05", "O1 | -2.38 -2.49 -0.73 | 0.00 -0.02 0.00 | 0.00 0.00 | -1.56 -1.56", "O2 | 0.20 -2.14 -0.75 | 0.01 0.00 0.01 | 0.00 0.00 | -1.52 -1.53", "O3 | -0.97 -0.14 -1.14 | -0.03 -0.03 -0.02 | 0.01 0.02 | -1.52 -1.53", "O4 | -1.04 -1.89 1.46 | -0.01 -0.02 0.00 | 0.00 0.00 | -1.55 -1.56", "O5 | 1.65 2.42 1.83 | -0.06 -0.01 0.20 | 0.04 0.07 | -1.31 -1.33", "O6 | 0.17 2.90 -0.71 | 0.02 0.13 0.03 | 0.06 0.07 | -1.33 -1.36", "O7 | 1.95 0.14 -1.19 | 0.10 -0.11 -0.05 | 0.04 0.06 | -1.36 -1.39", "O8 | -0.20 0.54 1.33 | 0.00 -0.03 0.01 | 0.07 0.06 | -1.31 -1.31", "O9 | 2.80 2.48 -0.78 | 0.04 -0.01 -0.02 | 0.06 0.07 | -1.34 -1.35", "O10 | 2.37 0.06 1.31 | 0.00 -0.05 0.02 | 0.03 0.06 | -1.36 -1.36", "Hf1 | 3.72 -1.00 0.05 | -0.01 0.02 -0.04 | 0.01 0.02 | 2.78 2.77", "Zr1 | 0.75 4.04 -2.50 | -0.02 -0.03 0.04 | 0.02 0.03 | 2.74 2.73", "Hf2 | -1.58 4.06 0.06 | 0.03 0.00 -0.01 | 0.01 0.02 | 2.78 2.77"]}, "curves_in_HSE06": {"columns": "x | Q in u½Å | the cell's energy in eV above its own minimum, of Si_Hf–W_Hf(0) | of Si_Hf–W_Hf(-1). Brackets mark a point that the curve leaves out, as one charge's electrons are changing their state there or before it, and a dash one that wasn't obtained.", "points": ["-1.61 | -3.92 | 2.606 | –", "-1.20 | -2.92 | 1.410 | –", "-0.80 | -1.95 | 0.612 | –", "-0.40 | -0.98 | 0.150 | (1.414)", "0.00 | 0.00 | 0.000 | 0.784", "0.25 | 0.61 | 0.054 | 0.442", "0.50 | 1.22 | 0.211 | 0.196", "0.75 | 1.83 | 0.463 | 0.049", "1.00 | 2.43 | 0.798 | 0.000", "1.42 | 3.46 | 1.525 | 0.137", "1.89 | 4.59 | (2.539) | 0.594", "2.37 | 5.77 | – | 1.393", "2.88 | 7.02 | – | 2.593"]}, "repeats": {"HSE06_in_96_sites_at_one_k_point": {"level_above_valence_band_eV": 4.43, "distance_u½Å": 2.56, "relaxation_energies_eV": [1.09, 1.06], "barriers_eV": {"electron": 0.0, "hole": "over 2.5"}, "sum_of_that_cell's_own_two_relaxation_energies_at_those_structures_eV": {"HSE06 in our DFT code": 1.488, "HSE06 in VASP 6.6.1, at 600 eV": 1.489, "the RPA on HSE06's orbitals, in our DFT code, for which one k-point is rough, above all in a narrow gap": 1.484}}, "HSE06_in_312_sites_at_one_k_point": {"level_above_valence_band_eV": 4.37, "distance_u½Å": 2.49, "relaxation_energies_eV": [1.08, 1.06], "barriers_eV": {"electron": 0.01, "hole": "over 2.5"}, "cross_sections_at_300_K_cm²": {"electron": 1.2e-15, "hole": "under 1e-24"}}, "electron's_barrier_in_HSE06_by_a_search_in_all_coordinates_eV": "0.01, by extrapolation"}, "host_crystal": {"primitive_cell_Å": ["0.0000 5.0511 0.0000", "-0.0077 0.0000 5.0781", "5.2654 0.0000 -0.0080"], "supercell_matrix": [[-2, 1, -1], [1, -2, -1], [-1, -2, 1]], "nearest_image_Å": 12.5, "means_over_directions_in_r²SCAN": {"optical_permittivity": 4.88, "static_permittivity": 23.6, "mean_longitudinal_optical_phonon_meV": 83}, "masses_of_one_band_and_valley_in_HSE06": {"electron": {"density_of_states": 1.8, "harmonic_mean": 1.8}, "hole": {"density_of_states": 2.5, "harmonic_mean": 1.7}}}, "notes_on_the_results": {"notes_with_values_in_HSE06_unless_they_name_another_method": ["This Si_Hf–W_Hf(0) lies 0.04 eV above the lowest that was found at that charge. The level between the two charges' lowest states is at 4.42 eV from the valence band's edge."]}, "run_times": ["HSE06 relaxation and search for lower electronic states in our DFT code, 3 runs (144 atoms): 43 to 60 s each on one H100.", "HSE06 in our DFT code: both charges' relaxations, the points of both curves, and the searches for lower electronic states, 3 runs (96 to 312 atoms): 309 to 1,376 s each on one H100.", "HSE06 relaxation of the perfect supercell, and band edges in the primitive cell, in our DFT code, 2 runs (96 to 144 atoms): 12 to 24 s each on one H200.", "HSE06 electron–phonon couplings with the band edges in our DFT code, 2 runs (144 to 312 atoms): 195 to 992 s each on one H100.", "DD-r²SCAN in our DFT code: both charges' relaxations, the points of both curves, and the searches for lower electronic states (144 atoms): 372 s on one H100.", "DD-r²SCAN relaxation of the perfect supercell, and band edges in the primitive cell, in our DFT code (144 atoms): 24 s on one H200.", "HISS in our DFT code: both charges' relaxations, the points of both curves, and the searches for lower electronic states (144 atoms): 367 s on one H100.", "HISS relaxation of the perfect supercell, and band edges in the primitive cell, in our DFT code (144 atoms): 34 s on one H200.", "r²SCAN in our DFT code: both charges' relaxations, the points of both curves, and the searches for lower electronic states (144 atoms): 1,146 s on 32 vCPUs (Intel Xeon 6975P-C).", "r²SCAN relaxation of the perfect supercell, and band edges in the primitive cell, in our DFT code (144 atoms): 17 s on 32 vCPUs (AMD EPYC).", "HSE06 relaxation of the perfect supercell, and band edges in the primitive cell, in our DFT code (312 atoms): 29 s on one H100.", "HSE06 search for the two states' crossing in all coordinates, in our DFT code (144 atoms): 470 s on one H100.", "two points in the RPA on HSE06's orbitals in our DFT code, in the small cell, 2 runs (96 atoms): 473 to 959 s each on one H100."]}